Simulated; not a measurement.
{"formula": "Hf3Zr3FeAl2", "space_group": "P-62m", "property": "magnetic ground state among collinear orders", "method": {"name": "r²SCAN", "program": "dft", "known_error": "On metals of V to Ni other than oxides and halides in our tests, it told rightly whether a magnet has a net moment or is an antiferromagnet in 82 of 96, made strong magnets' net moments 14% too large on average, and gave moments to 13 of 22 that have no magnetic order. Its competing phases and elements may have used any of our builds. Put on one zero, their energies agreed within 0.13 meV per atom in nine of ten, but about one magnetic run in fifty ended in another state."}, "notes": ["The moments are spins alone, and a site's is that within a sphere whose radius is about 0.4 of its atom's shortest bond.", "The values with spin–orbit coupling rest on a further run, with no atom moved and the spins started along c. All the others leave it out.", "r²SCAN puts the magnetic metals Cr, Fe and Co too low in energy beside many of their compounds, so one that has been made can seem unstable, most of all where that element is among its competing phases.", "Plain r²SCAN's moments in the antiferromagnetic metals that we tested were about right where the measured ones are large, but 1 to 2 μB too high where those are about 2 μB or less. Plain r²SCAN also gives moments, small or large, to many metals that have no magnetic order."], "caution": "Some of these results are doubtful; see the notes after them.", "values": {"magnetic_order": "antiferromagnetic", "kind_of_order_is_decided_in_this_method": true, "net_moment_μB_per_formula_unit": 0.0, "site_moments_μB": {"Hf": [0.07, -0.07], "Zr": [0.05, -0.05, 0.0], "Fe": [1.35, -1.35]}, "with_spin_orbit": {"sizes_of_spin_moments_μB": {"Fe": 1.34}}, "without_it_on_the_same_k_points": {"sizes_of_spin_moments_μB": {"Fe": 1.35}}, "list_of_orders": [{"order": "the ground state's order (spins opposed in none of the Fe–Fe pairs at 3.33 Å and 2/3 at 7.88 Å)", "energy_meV_per_magnetic_atom": -15.4}, {"order": "parallel spins", "energy_meV_per_magnetic_atom": 0}, {"order": "spins opposed in half of the Fe–Fe pairs at 3.33 Å and 2/3 at 7.88 Å (0.9 μB on Fe)", "energy_meV_per_magnetic_atom": 36}, {"order": "spins opposed in half of the Fe–Fe pairs at 3.33 Å and none at 7.88 Å (0.9 μB on Fe)", "energy_meV_per_magnetic_atom": 37}]}, "structure": {"cell": {"a": 7.874, "c": 3.342}, "sites": [["Hf", "3f", 0.2492, 0, 0], ["Zr", "3g", 0.6037, 0, 0.5], ["Fe", "1b", 0, 0, 0.5], ["Al", "2c", "1/3", "2/3", 0]], "relaxed_in": "r²SCAN", "starting_structure": "a calculated one from the Open Quantum Materials Database"}, "ground_state": {"method": "r²SCAN", "program": "dft", "energy_above_hull_meV_per_atom": 36}, "notes_on_the_results": {"notes": ["By their coarse meshes of k-points, the list's energies can be several meV off.", "Spins are parallel out to 6.68 Å, and opposed in 2/3 of the Fe–Fe pairs at 7.87 Å and in 2/3 at 8.55 Å. The spins form alternating (100) layers, 6.8 Å apart.", "This is the lowest state found from 11 collinear starts. The list's distances and energies, per Fe, are from rougher runs with fewer k-points, on the structure relaxed from parallel spins. With the two compared states relaxed and with the full k-points, this state lies 14.7 meV per Fe below parallel spins. The list leaves out the state without moments, which lies at +45."]}}